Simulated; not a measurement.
{"formula": "CrFe8", "space_group": "I4/mmm", "property": "electric field gradients and quadrupole couplings", "method": {"name": "r²SCAN", "program": "dft", "known_error": "In our tests on 74 crystals, none a known magnet or with a U, 83 quadrupole couplings lay typically 10% from the measured ones, but small ones can be far off, and in four salts with nearly degenerate d orbitals Fe's Mössbauer splittings were mostly 1.6 to 3 times too large."}, "notes": ["The gradients are for atoms at rest. Vzz is the tensor's principal value of largest size. A coupling is the size of eQVzz/h, for the isotope's tabulated quadrupole moment Q (Stone, IAEA, INDC(NDS)-0833, 2021). A site's number counts its element's sites in the structure's order.", "The gradients are those of the magnetic state, whose order, uneven filling of the orbitals or slight distortion can give a site a gradient or an asymmetry that the structure's symmetry forbids. Where it makes a site's atoms differ, the largest is given. An NQR line leaves out the hyperfine field of that order, which would split it.", "The remaining notes are on the crystal's structure and ground state.", "r²SCAN puts the magnetic metals Cr, Fe and Co too low in energy beside many of their compounds, so one that has been made can seem unstable, most of all where that element is among its competing phases.", "r²SCAN can give a metal moments that are too large, or that the real one lacks, and can choose the wrong order."], "caution": "Some of these results are doubtful; see the notes after them.", "values": {"sites": {"Cr": {"Vzz_1e21_V_per_m2": 2.04, "asymmetry": 0.0, "Vzz_axis": "along c", "isotope": "53Cr", "quadrupole_coupling_size_MHz": 7.4, "highest_NQR_line_MHz": 3.7}, "Fe1": {"Vzz_1e21_V_per_m2": -2.93, "asymmetry": 0.78}, "Fe2": {"Vzz_1e21_V_per_m2": 1.04, "asymmetry": 0.87}}}, "structure": {"cell": {"a": 8.553, "c": 2.891}, "sites": [["Cr", "2a", 0, 0, 0], ["Fe", "8h", 0.3317, 0.3317, 0], ["Fe", "8i", 0.3338, 0, 0]], "relaxed_in": "r²SCAN", "starting_structure": "a calculated one from the Alexandria database"}, "ground_state": {"method": "r²SCAN", "program": "dft", "energy_above_hull_meV_per_atom": 20, "magnetic_order": "ferrimagnetic"}, "notes_on_the_results": {"notes": ["By Löwdin's projections, Cr's d orbitals hold 5.08 electrons, and dxy + dx²−y² − (dxz + dyz)/2 − dz² is −0.04, with z along the axis of Vzz. These counts move charge from anions to cations, so they compare only between sites with like neighbours, and to about 0.03 electron. A positive imbalance makes Vzz more positive, but uneven p orbitals, which aren't counted, often outweigh it.", "At Fe1 and Fe2, a coarser mesh of k-points may change the gradient by up to a quarter, or by 0.04 × 10²¹ V/m² where it is small.", "Where the asymmetry is near 1, Vzz's sign and axis say little."]}, "run_times": {"this_property": ["r²SCAN single point with electric field gradients, 2 runs (9 atoms, spin-polarised): 48 s (2,187 k-points) and 82 s (3,993 k-points) on 16 vCPUs (AMD EPYC).", "r²SCAN single point (9 atoms, 768 k-points, spin-polarised): 1.7 min on 4 vCPUs (AMD EPYC).", "Together these used 42 vCPU-minutes."]}}